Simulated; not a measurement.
{"material": "monolayer HfS₂ on PtTe", "family": "contacts to monolayer semiconductors", "design": {"channel": "HfS2", "contact": "PtTe", "face": null}, "system": "monolayer HfS₂ on PtTe", "channel": "HfS₂", "contact": "PtTe", "contact_structure": "rhombohedral", "contact_face": "(0001)", "method": "One unstrained sheet on a slab of the contact, relaxed in r²SCAN+rVV10 by our DFT code, with 0.1 eV of Gaussian smearing, from a structure that the learned potential PET-MAD had chosen and relaxed. The free sheet's HSE06 band edges, with spin–orbit shifts from r²SCAN in VASP, are placed by the electrostatic potential at the sheet's innermost atoms. The values are the cells' weighted mean.", "check_against_measurements": {"summary": "Against published spectra of 18 monolayers on clean conductors (such as those of Bruix et al.), hole barriers were 0.20 eV off (root mean square, and 0.64 at worst), and the change from one channel to another 0.13 eV off, while three monolayer transistors' electron barriers (Xing et al. and Liu et al.) were 0.16 to 0.63 eV under the calculated ones. The change from one contact to another is much less sure: in those spectra it was 0.23 eV off, no better than predicting no change (0.20), and in devices, mostly of thicker flakes that were calculated as one sheet, it was 0.34 eV off against 0.42, a gain that rests on one laboratory's series, with only 5 of 14 large calculated changes measured at half their size or more. One more measured contact gave no result, as its relaxation didn't settle. A later comparison, with one spectrum each of MoSSe, WSSe, PtTe₂, phosphorene, arsenene and PbI₂ (such as that of Sakano et al.), was worse: their hole barriers were 0.38 eV off (0.73 for phosphorene), and a change of channel 0.41 eV, against 0.73 for predicting none. Beyond those, only the dichalcogenides of Mo and W, PtSe₂, InSe and GaSe were compared. The other properties, the metallic compounds and most of the other contacts weren't.", "properties": {"electron barrier": {"bar": "missed, with an error of 0.23 eV in a change of contact in spectra, against 0.20 for predicting no change, though it met the bar in devices and, over all the spectra, for a change of channel", "least_change_taken_as_resolved": "0.45 eV"}, "hole barrier": {"bar": "missed, with an error of 0.23 eV in a change of contact in spectra, against 0.20 for predicting no change, though it met the bar in devices and, over all the spectra, for a change of channel", "least_change_taken_as_resolved": "0.45 eV"}}, "failed": {"a barrier's change between two contacts, against spectra": "an error in a change of 0.23 eV, against a bar of 0.40 and 0.20 for predicting no change, though it beat that against devices"}}, "limits": "This is an ideal, clean and static contact to an undoped sheet, unlike a metal that is evaporated straight onto one. The free sheet's edges are moved rigidly, which leaves out the contact's screening of the gap and the mixing of their states. Barriers read from transistors can be far lower. Only pure Fe, Co and Ni have spin, and no charge density wave is looked for, though a contact's free top layer can relax into one. The sheet can shift one thin slab's work function by up to about 0.3 eV.", "definitions": "The electron barrier is the sheet's conduction edge less the Fermi level, and the hole barrier the Fermi level less its valence edge. The spacing is between the two facing planes of atoms. The work of separation parts the two without letting either relax.", "free_sheet": {"structure": "1T", "lattice_A": [3.633, 3.633], "ionisation_energy_eV": 6.946, "electron_affinity_eV": 4.893}, "values": {"electron_barrier_eV": 0.289, "hole_barrier_eV": 1.764, "work_function_of_slab_underside_eV": 4.792, "vacuum_level_change_on_adding_sheet_eV": 0.37, "rigid_work_of_separation_J_per_m2": 0.283, "spacing_between_outer_planes_A": 3.391}, "cells": [{"contact_thickness": "2 layers", "contact_strains": [-0.0006, -0.0006], "area_A2": 217.21, "weight": 1, "values": {"electron_barrier_eV": 0.289, "hole_barrier_eV": 1.764, "work_function_of_slab_underside_eV": 4.792, "vacuum_level_change_on_adding_sheet_eV": 0.37, "rigid_work_of_separation_J_per_m2": 0.283, "spacing_between_outer_planes_A": 3.391}, "largest_force_eV_per_A": 0.005, "structure_from_learned_potential": {"cell_A": [[-1.817, -15.732, 0.0], [12.716, -9.439, 0.0], [0.0, 0.0, 31.031]], "symbols": ["Hf", "S", "S", "Hf", "S", "S", "Hf", "S", "S", "Hf", "S", "S", "Hf", "S", "S", "Hf", "S", "S", "Hf", "S", "S", "Hf", "S", "S", "Hf", "S", "S", "Hf", "S", "S", "Hf", "S", "S", "Hf", "S", "S", "Hf", "S", "S", "Hf", "S", "S", "Hf", "S", "S", "Hf", "S", "S", "Hf", "S", "S", "Hf", "S", "S", "Hf", "S", "S", "Te", "Te", "Te", "Te", "Te", "Te", "Te", "Te", "Te", "Te", "Te", "Te", "Te", "Te", "Te", "Te", "Pt", "Pt", "Pt", "Pt", "Pt", "Pt", "Pt", "Pt", "Pt", "Pt", "Pt", "Pt", "Pt", "Pt", "Pt", "Pt", "Pt", "Pt", "Pt", "Pt", "Pt", "Pt", "Pt", "Pt", "Pt", "Pt", "Pt", "Pt", "Pt", "Pt", "Pt", "Pt", "Te", "Te", "Te", "Te", "Te", "Te", "Te", "Te", "Te", "Te", "Te", "Te", "Te", "Te", "Te", "Te", "Te", "Te", "Te", "Te", "Te", "Te", "Te", "Te", "Te", "Te", "Te", "Te", "Te", "Te", "Te", "Te", "Pt", "Pt", "Pt", "Pt", "Pt", "Pt", "Pt", "Pt", "Pt", "Pt", "Pt", "Pt", "Pt", "Pt", "Pt", "Pt", "Pt", "Pt", "Pt", "Pt", "Pt", "Pt", "Pt", "Pt", "Pt", "Pt", "Pt", "Pt", "Pt", "Pt", "Pt", "Pt", "Te", "Te", "Te", "Te", "Te", "Te", "Te", "Te", "Te", "Te", "Te", "Te", "Te", "Te", "Te", "Te"], "positions_A": [[4.534, -32.016, 22.602], [4.532, -29.916, 24.03], [6.349, -30.968, 21.184], [2.722, -28.868, 22.591], [2.72, -26.767, 24.012], [4.558, -27.82, 21.163], [0.903, -25.726, 22.576], [0.9, -23.636, 24.025], [2.715, -24.67, 21.148], [9.992, -35.161, 22.6], [9.99, -33.064, 24.03], [11.799, -34.109, 21.139], [8.175, -32.019, 22.599], [8.188, -29.918, 24.025], [9.99, -30.976, 21.138], [6.361, -28.869, 22.619], [6.359, -26.76, 24.027], [8.172, -27.832, 21.148], [4.541, -25.723, 22.587], [4.549, -23.632, 24.027], [6.357, -24.675, 21.13], [2.723, -22.582, 22.619], [2.731, -20.472, 24.03], [4.532, -21.545, 21.161], [0.91, -19.427, 22.604], [0.91, -17.326, 24.02], [2.732, -18.389, 21.145], [11.803, -32.017, 22.6], [11.801, -29.912, 24.021], [13.627, -30.963, 21.186], [9.994, -28.872, 22.576], [9.989, -26.776, 24.012], [11.817, -27.818, 21.133], [8.172, -25.723, 22.587], [8.162, -23.628, 24.027], [9.979, -24.66, 21.163], [6.357, -22.578, 22.587], [6.362, -20.476, 24.012], [8.184, -21.523, 21.15], [4.543, -19.431, 22.589], [4.534, -17.332, 24.018], [6.35, -18.376, 21.132], [2.723, -16.284, 22.579], [2.726, -14.19, 24.019], [4.541, -15.223, 21.145], [0.909, -13.143, 22.601], [0.915, -11.037, 24.02], [2.722, -12.098, 21.132], [11.805, -25.726, 22.591], [11.81, -23.633, 24.031], [13.612, -24.68, 21.144], [9.986, -22.575, 22.621], [9.984, -20.465, 24.026], [11.808, -21.536, 21.185], [8.173, -19.427, 22.578], [8.172, -17.338, 24.021], [9.998, -18.379, 21.139], [8.175, -18.886, 17.868], [4.994, -16.535, 17.854], [1.829, -14.152, 17.855], [-1.374, -11.795, 17.822], [8.636, -14.937, 17.821], [5.431, -12.594, 17.841], [2.275, -10.221, 17.869], [-0.909, -7.867, 17.867], [9.064, -11.004, 17.851], [5.919, -8.641, 17.851], [2.726, -6.303, 17.82], [-0.462, -3.932, 17.868], [9.537, -7.1, 17.85], [6.358, -4.7, 17.842], [3.164, -2.35, 17.854], [0.014, -0.011, 17.842], [6.819, -20.722, 16.618], [3.614, -18.35, 16.601], [0.466, -15.983, 16.601], [9.99, -23.091, 16.604], [7.267, -16.792, 16.616], [4.09, -14.441, 16.602], [0.915, -12.056, 16.617], [10.436, -19.128, 16.606], [7.706, -12.841, 16.603], [4.542, -10.478, 16.618], [1.353, -8.144, 16.607], [10.915, -15.21, 16.607], [8.173, -8.917, 16.587], [5.008, -6.548, 16.604], [1.806, -4.192, 16.616], [11.342, -11.28, 16.618], [9.536, -17.037, 15.114], [6.359, -14.692, 15.112], [3.182, -12.322, 15.128], [-0.008, -9.965, 15.115], [9.984, -13.109, 15.12], [6.802, -10.748, 15.106], [3.634, -8.386, 15.12], [0.456, -6.034, 15.114], [10.446, -9.184, 15.107], [7.269, -6.811, 15.107], [4.075, -4.455, 15.111], [0.902, -2.092, 15.127], [9.082, -20.98, 15.12], [5.899, -18.621, 15.128], [2.722, -16.256, 15.099], [-0.451, -13.888, 15.112], [8.172, -18.879, 13.874], [4.998, -16.527, 13.862], [1.82, -14.15, 13.862], [-1.367, -11.796, 13.859], [8.629, -14.943, 13.859], [5.447, -12.592, 13.864], [2.271, -10.225, 13.875], [-0.91, -7.865, 13.863], [9.077, -11.015, 13.86], [5.901, -8.646, 13.86], [2.723, -6.295, 13.859], [-0.456, -3.931, 13.874], [9.541, -7.081, 13.86], [6.351, -4.714, 13.864], [3.167, -2.358, 13.861], [0.005, 0.004, 13.864], [6.812, -20.714, 10.996], [3.633, -18.354, 10.996], [0.454, -15.995, 10.996], [9.991, -23.074, 10.996], [7.266, -16.781, 10.996], [4.087, -14.421, 10.996], [0.908, -12.062, 10.996], [10.446, -19.141, 10.996], [7.721, -12.848, 10.996], [4.542, -10.488, 10.996], [1.362, -8.128, 10.996], [10.9, -15.208, 10.996], [8.175, -8.915, 10.996], [4.996, -6.555, 10.996], [1.817, -4.195, 10.996], [11.354, -11.275, 10.996], [7.266, -6.817, 9.735], [4.087, -4.458, 9.735], [0.908, -2.098, 9.735], [10.446, -9.177, 9.735], [5.904, -18.617, 9.735], [2.725, -16.257, 9.735], [-0.454, -13.897, 9.735], [9.083, -20.976, 9.735], [6.358, -14.684, 9.735], [3.179, -12.324, 9.735], [0.0, -9.964, 9.735], [9.537, -17.043, 9.735], [6.812, -10.75, 9.735], [3.633, -8.391, 9.735], [0.454, -6.031, 9.735], [9.991, -13.11, 9.735], [8.175, -18.879, 8.239], [4.996, -16.519, 8.239], [1.817, -14.159, 8.239], [-1.362, -11.799, 8.239], [8.629, -14.946, 8.239], [5.45, -12.586, 8.239], [2.271, -10.226, 8.239], [-0.908, -7.866, 8.239], [9.083, -11.013, 8.239], [5.904, -8.653, 8.239], [2.725, -6.293, 8.239], [-0.454, -3.933, 8.239], [9.537, -7.08, 8.239], [6.358, -4.72, 8.239], [3.179, -2.36, 8.239], [0.0, 0.0, 8.239], [6.812, -20.714, 7.0], [3.633, -18.354, 7.0], [0.454, -15.995, 7.0], [9.991, -23.074, 7.0], [7.266, -16.781, 7.0], [4.087, -14.421, 7.0], [0.908, -12.062, 7.0], [10.446, -19.141, 7.0], [7.721, -12.848, 7.0], [4.542, -10.488, 7.0], [1.362, -8.128, 7.0], [10.9, -15.208, 7.0], [8.175, -8.915, 7.0], [4.996, -6.555, 7.0], [1.817, -4.195, 7.0], [11.354, -11.275, 7.0]]}, "structure_after_dft": {"cell_A": [[-1.817, -15.732, 0.0], [12.716, -9.439, 0.0], [0.0, 0.0, 31.031]], "symbols": ["Hf", "S", "S", "Hf", "S", "S", "Hf", "S", "S", "Hf", "S", "S", "Hf", "S", "S", "Hf", "S", "S", "Hf", "S", "S", "Hf", "S", "S", "Hf", "S", "S", "Hf", "S", "S", "Hf", "S", "S", "Hf", "S", "S", "Hf", "S", "S", "Hf", "S", "S", "Hf", "S", "S", "Hf", "S", "S", "Hf", "S", "S", "Hf", "S", "S", "Hf", "S", "S", "Te", "Te", "Te", "Te", "Te", "Te", "Te", "Te", "Te", "Te", "Te", "Te", "Te", "Te", "Te", "Te", "Pt", "Pt", "Pt", "Pt", "Pt", "Pt", "Pt", "Pt", "Pt", "Pt", "Pt", "Pt", "Pt", "Pt", "Pt", "Pt", "Pt", "Pt", "Pt", "Pt", "Pt", "Pt", "Pt", "Pt", "Pt", "Pt", "Pt", "Pt", "Pt", "Pt", "Pt", "Pt", "Te", "Te", "Te", "Te", "Te", "Te", "Te", "Te", "Te", "Te", "Te", "Te", "Te", "Te", "Te", "Te", "Te", "Te", "Te", "Te", "Te", "Te", "Te", "Te", "Te", "Te", "Te", "Te", "Te", "Te", "Te", "Te", "Pt", "Pt", "Pt", "Pt", "Pt", "Pt", "Pt", "Pt", "Pt", "Pt", "Pt", "Pt", "Pt", "Pt", "Pt", "Pt", "Pt", "Pt", "Pt", "Pt", "Pt", "Pt", "Pt", "Pt", "Pt", "Pt", "Pt", "Pt", "Pt", "Pt", "Pt", "Pt", "Te", "Te", "Te", "Te", "Te", "Te", "Te", "Te", "Te", "Te", "Te", "Te", "Te", "Te", "Te", "Te"], "positions_A": [[4.537, -32.015, 22.599], [4.536, -29.916, 24.034], [6.353, -30.967, 21.171], [2.726, -28.867, 22.595], [2.721, -26.768, 24.022], [4.552, -27.818, 21.16], [0.906, -25.723, 22.584], [0.902, -23.632, 24.029], [2.721, -24.669, 21.149], [9.993, -35.161, 22.596], [9.991, -33.064, 24.034], [11.802, -34.109, 21.142], [8.175, -32.017, 22.596], [8.184, -29.919, 24.029], [9.99, -30.973, 21.142], [6.36, -28.869, 22.607], [6.36, -26.765, 24.033], [8.172, -27.826, 21.149], [4.543, -25.72, 22.593], [4.546, -23.63, 24.033], [6.358, -24.673, 21.139], [2.724, -22.578, 22.607], [2.729, -20.474, 24.033], [4.538, -21.538, 21.159], [0.91, -19.426, 22.599], [0.908, -17.33, 24.031], [2.73, -18.381, 21.151], [11.806, -32.015, 22.597], [11.802, -29.914, 24.026], [13.627, -30.962, 21.172], [9.993, -28.871, 22.584], [9.99, -26.776, 24.022], [11.814, -27.816, 21.141], [8.172, -25.722, 22.592], [8.168, -23.626, 24.033], [9.984, -24.666, 21.16], [6.359, -22.578, 22.593], [6.362, -20.477, 24.022], [8.181, -21.526, 21.15], [4.543, -19.431, 22.594], [4.54, -17.333, 24.031], [6.352, -18.377, 21.14], [2.724, -16.283, 22.594], [2.726, -14.186, 24.031], [4.539, -15.229, 21.152], [0.91, -13.14, 22.599], [0.914, -11.036, 24.026], [2.725, -12.095, 21.14], [11.806, -25.723, 22.595], [11.81, -23.63, 24.033], [13.621, -24.678, 21.151], [9.99, -22.574, 22.607], [9.988, -20.47, 24.03], [11.81, -21.532, 21.171], [8.176, -19.427, 22.584], [8.174, -17.338, 24.026], [9.997, -18.378, 21.142], [8.175, -18.88, 17.779], [4.993, -16.533, 17.765], [1.827, -14.154, 17.767], [-1.376, -11.791, 17.729], [8.64, -14.939, 17.729], [5.434, -12.595, 17.753], [2.27, -10.225, 17.78], [-0.91, -7.867, 17.781], [9.069, -11.002, 17.768], [5.919, -8.647, 17.767], [2.723, -6.307, 17.728], [-0.458, -3.934, 17.78], [9.532, -7.097, 17.766], [6.356, -4.703, 17.755], [3.166, -2.352, 17.767], [0.014, -0.008, 17.753], [6.818, -20.718, 16.54], [3.617, -18.35, 16.519], [0.464, -15.985, 16.518], [9.986, -23.085, 16.526], [7.265, -16.787, 16.533], [4.088, -14.437, 16.519], [0.912, -12.059, 16.533], [10.436, -19.124, 16.521], [7.712, -12.838, 16.526], [4.54, -10.48, 16.539], [1.35, -8.145, 16.522], [10.917, -15.21, 16.522], [8.173, -8.916, 16.506], [5.007, -6.554, 16.526], [1.809, -4.191, 16.533], [11.345, -11.279, 16.54], [9.533, -17.033, 15.046], [6.362, -14.686, 15.049], [3.183, -12.324, 15.061], [-0.009, -9.972, 15.047], [9.988, -13.112, 15.056], [6.803, -10.75, 15.045], [3.631, -8.388, 15.056], [0.463, -6.034, 15.047], [10.447, -9.184, 15.046], [7.27, -6.812, 15.046], [4.08, -4.461, 15.049], [0.904, -2.093, 15.06], [9.084, -20.978, 15.056], [5.9, -18.621, 15.061], [2.724, -16.257, 15.035], [-0.456, -13.89, 15.049], [8.172, -18.88, 13.804], [5.001, -16.523, 13.795], [1.816, -14.152, 13.796], [-1.368, -11.801, 13.783], [8.628, -14.941, 13.783], [5.446, -12.59, 13.793], [2.271, -10.227, 13.804], [-0.909, -7.866, 13.799], [9.08, -11.016, 13.796], [5.901, -8.649, 13.796], [2.727, -6.296, 13.783], [-0.455, -3.932, 13.804], [9.54, -7.08, 13.796], [6.354, -4.716, 13.794], [3.171, -2.364, 13.796], [0.003, 0.0, 13.793], [6.812, -20.714, 11.052], [3.633, -18.354, 11.052], [0.454, -15.995, 11.052], [9.991, -23.074, 11.052], [7.266, -16.781, 11.052], [4.087, -14.421, 11.052], [0.908, -12.062, 11.052], [10.446, -19.141, 11.052], [7.721, -12.848, 11.052], [4.542, -10.488, 11.052], [1.362, -8.128, 11.052], [10.9, -15.208, 11.052], [8.175, -8.915, 11.052], [4.996, -6.555, 11.052], [1.817, -4.195, 11.052], [11.354, -11.275, 11.052], [7.266, -6.817, 9.798], [4.087, -4.458, 9.798], [0.908, -2.098, 9.798], [10.446, -9.177, 9.798], [5.904, -18.617, 9.798], [2.725, -16.257, 9.798], [-0.454, -13.897, 9.798], [9.083, -20.976, 9.798], [6.358, -14.684, 9.798], [3.179, -12.324, 9.798], [0.0, -9.964, 9.798], [9.537, -17.043, 9.798], [6.812, -10.75, 9.798], [3.633, -8.391, 9.798], [0.454, -6.031, 9.798], [9.991, -13.11, 9.798], [8.175, -18.879, 8.327], [4.996, -16.519, 8.327], [1.817, -14.159, 8.327], [-1.362, -11.799, 8.327], [8.629, -14.946, 8.327], [5.45, -12.586, 8.327], [2.271, -10.226, 8.327], [-0.908, -7.866, 8.327], [9.083, -11.013, 8.327], [5.904, -8.653, 8.327], [2.725, -6.293, 8.327], [-0.454, -3.933, 8.327], [9.537, -7.08, 8.327], [6.358, -4.72, 8.327], [3.179, -2.36, 8.327], [0.0, 0.0, 8.327], [6.812, -20.714, 7.085], [3.633, -18.354, 7.085], [0.454, -15.995, 7.085], [9.991, -23.074, 7.085], [7.266, -16.781, 7.085], [4.087, -14.421, 7.085], [0.908, -12.062, 7.085], [10.446, -19.141, 7.085], [7.721, -12.848, 7.085], [4.542, -10.488, 7.085], [1.362, -8.128, 7.085], [10.9, -15.208, 7.085], [8.175, -8.915, 7.085], [4.996, -6.555, 7.085], [1.817, -4.195, 7.085], [11.354, -11.275, 7.085]]}}], "run_times": ["starting structure from the learned potential PET-MAD (185 atoms): 54 s on 16 vCPUs (AMD EPYC).", "r²SCAN+rVV10 relaxation in our DFT code (185 atoms): 4,135 s on 60 vCPUs (Intel Xeon).", "r²SCAN+rVV10 single point in our DFT code (185 atoms): 617 s on 60 vCPUs (Intel Xeon).", "r²SCAN+rVV10 single points on the whole and its two parts in our DFT code (185 atoms): 860 s on 60 vCPUs (Intel Xeon)."]}